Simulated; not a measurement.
{"formula": "Rb4NaPu3O12", "space_group": "C2/m", "property": "orbital make-up of the electronic states", "method": {"name": "r²SCAN+U (U = 1 eV on Pu), with Löwdin's projections of the states", "program": "dft", "known_error": "We haven't tested it with a U on an f shell, and without a U another choice of orbitals often changes a share by 10 to 60% of itself, and typically moves a centre by 0.1 eV, or by 0.3 for an early metal's d and 0.7 for a metal's p."}, "notes": ["The DFT code projects the states on free atoms' orbitals, made orthogonal by Löwdin's method, and our own script averages over energy, so counts and shares are approximate.", "A shell's centre is the mean energy of the middle 80% of its filled states, over all its element's atoms, and its marks are the means around their 10% and 90% points. Its count includes its share of the bonds, so a formally empty shell has one too.", "What a shell has below the lowest energy that is counted, as in the 2s bands of N, O and F, is left out, so its count can be short.", "Energies are from the valence-band top, and states are counted down to −12 eV, or −17 for Rb 4p. A shell may have gaps between its marks, so its centre is a mean and needn't be a level. Weight in a distant band can pull a mark far out, and the centre too.", "The U lowers the filled states of the shell that it acts on and raises the empty ones, so these figures depend on its size.", "In reality the 5f states of Pu are much changed by spin–orbit coupling and by correlation, which are left out, so their figures are only a rough guide.", "The shares of the highest filled and the lowest empty state are means over any states that are degenerate with them. Those within 0.3 eV can differ, since a flatter band nearby can outweigh that state.", "The rest of the states lies in shells that aren't named, such as most elements' outer s, or in no orbital, as between the atoms. Most metals' empty p shells aren't projected on, so their neighbours' counts and shares take in part of that weight.", "The d shell of Pu is wide enough to take in part of the neighbours' states, so its weight in the filled states can be too high.", "These states are calculated without spin–orbit coupling, which would split Rb 4p.", "The remaining notes are on the crystal's structure and ground state.", "r²SCAN+U can choose the wrong magnetic order, or give one to a crystal that really has none.", "With a U, an order of the f orbitals can distort a crystal far more than it really does."], "caution": "The crystal's structure or ground state is in some doubt; see the notes after the results.", "structure": {"cell": {"a": 8.634, "b": 12.223, "c": 7.471, "beta": 125.08}, "sites": [["Rb", "2a", 0, 0, 0], ["Rb", "2b", 0, 0.5, 0], ["Rb", "4f", 0.25, 0.25, 0.5], ["Na", "2c", 0, 0, 0.5], ["Pu", "2d", 0, 0.5, 0.5], ["Pu", "4e", 0.25, 0.25, 0], ["O", "4g", 0, 0.2492, 0], ["O", "4i", 0.284, 0, 0.5001], ["O", "8j", 0.1202, 0.3795, 0.7407], ["O", "8j", 0.141, 0.1433, 0.7866]], "relaxed_in": "r²SCAN+U (U = 1 eV on Pu)", "starting_structure": "a calculated one from the Alexandria database"}, "values": {"filled_shells": {"Rb 4p": {"electrons_per_atom": 5.9, "centre_eV": -9.34, "lower_mark_eV": -9.5, "upper_mark_eV": -8.9}, "Pu 6d": {"electrons_per_atom": 1.7, "centre_eV": -3.62, "lower_mark_eV": -6.2, "upper_mark_eV": -2.2}, "Pu 5f": {"electrons_per_atom": 4.8, "centre_eV": -2.23, "lower_mark_eV": -3.4, "upper_mark_eV": -0.7}, "O 2p": {"electrons_per_atom": 4.6, "centre_eV": -2.6, "lower_mark_eV": -4.1, "upper_mark_eV": -0.9}}, "shares_within_0.3_eV_of_the_valence_band_top_percent": {"Pu 5f": 49, "O 2p": 47, "Pu 6d": 1, "the rest": 3}, "shares_within_0.3_eV_of_the_conduction_band_bottom_percent": {"Pu 5f": 88, "O 2p": 8, "Pu 6d": 1, "the rest": 3}, "shares_of_the_highest_filled_state_percent": {"Pu 5f": 52, "O 2p": 45, "the rest": 3}, "shares_of_the_lowest_empty_state_percent": {"Pu 5f": 97, "O 2p": 1, "the rest": 2}, "other_spins_edge_below_the_valence_band_top_eV": 0.58, "other_spins_edge_above_the_conduction_band_bottom_eV": 0.36, "top_and_bottom_have_opposite_spins": false}, "ground_state": {"method": "r²SCAN+U", "program": "dft", "energy_above_hull_meV_per_atom": 0, "magnetic_order": "ferrimagnetic"}, "notes_on_the_results": {"notes": ["The highest energy at which Rb 4p holds most of the states is −9.14 eV, and the next band begins 4.30 eV above that.", "The remaining notes are on the crystal's structure and ground state.", "The crystal's structure is within 0.1 Å of space group I4/mmm.", "The crystal's relaxation began in space group Im-3m with 20 atoms in the primitive cell, and didn't keep that symmetry.", "The ground state's moments on plutonium are the spins alone, without the orbital moments that spin–orbit coupling brings. The real moments on plutonium, and their order, may be quite different, or they may vanish.", "The electrons with a U may settle in several states, and this is the lowest that a search found in this cell."]}, "run_times": {"this_property": ["r²SCAN+U single point with density of states (20 atoms, 5×5×5 k-mesh, 9×9×9 k-mesh for the density of states, spin-polarised): 4.1 min on 16 vCPUs (Intel Xeon)."]}}